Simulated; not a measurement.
{"material": "amorphous Hf₇₀Al₃₀ oxide", "family": "amorphous high-κ oxides", "design": {"base": "Hf", "second": "Al", "second_percent": 30, "third": null, "third_percent": 0, "fourth": null, "fourth_percent": 0, "nitrogen": 0}, "nominal_atomic_percent": {"Al": 10.53, "Hf": 24.56, "O": 64.91}, "method": "One cell of this glass, which learned potentials quenched from the melt and DFT then relaxed. One cell's values scatter about the glass's. Springs kept the hot anions from pairing. So fast a quench leaves more disorder than a real glass has, and the composition may really crystallise or unmix. VASP then calculated the cells in r²SCAN+rVV10 at one k-point, without spin. A cell counts as relaxed if no force is over 0.15 eV/Å. A learned potential proposes how the ions follow a strain or a field, and directions in which it slides are pinned. That can leave one cell's modulus a fifth too high. The moduli are Voigt's averages, an upper bound. Neighbours are counted within 1.32 times the cation's usual distance to its three nearest anions, and their means are over the cations. The mean bond length averages each kind of bond's median. The formation energy is from the elements' crystals and molecules, whose runs had their own cutoff and k-meshes, with no correction. The electrons' responses are plain r²SCAN's. The spectrum is of independent electrons on a finer mesh, with the empty bands raised by HSE06's shift. Tauc's line is fitted where α is 30,000 to 200,000 per cm, and no gap is given where it ends well below the cells' lowest transitions. The index is at 633 nm, from ε∞ in a finite field, with that spectrum's dispersion.", "check_against_measurements": {"summary": "Against measurements on dense films and bulk glasses of oxides and oxynitrides, this method's mean error, and its root-mean-square error in a change, were: density 1% low and 5% (45 cases); Young's modulus 18% low and 21% (29 cases); index 1% high and 3% (34 cases); dielectric constant κ 3% low and 37% (76 cases); Tauc gap 13% low and 23% (31 cases, and 1 with no value). Over amorphous materials of all sorts, they were 1% high and 2% for 50 bond lengths, and 1% high and 13% for 53 coordination numbers. No formation energy or thermal conductivity was compared.", "properties": {"density": {"bar": "met", "least_change_taken_as_resolved": "12%"}, "Young's modulus": {"bar": "missed, with an error in a change of 21% (23% among films), against a bar of 11% and 64% for predicting no change", "least_change_taken_as_resolved": "26%"}, "refractive index": {"bar": "missed, with an error in a change of 4.1% among films, against a bar of 3.5% and 19% for predicting no change", "least_change_taken_as_resolved": "7%"}, "dielectric constant κ": {"bar": "missed, with an error in a change of 37% (45% among films), against a bar of 15% and 90% for predicting no change", "least_change_taken_as_resolved": "57%"}, "Tauc gap": {"bar": "missed, with an error in a change of 23%, against a bar of 9% and 39% for predicting no change", "least_change_taken_as_resolved": "26%"}, "mean bond length": {"bar": "missed, with an error in a change of 2.7% among films, against a bar of 2% and 22% for predicting no change", "least_change_taken_as_resolved": "4%"}, "mean coordination number": {"bar": "missed, with an error in a change of 13% (15% among films), against a bar of 10% and 69% for predicting no change", "least_change_taken_as_resolved": "17%"}}}, "atoms_in_the_cell": {"Al": 10, "Hf": 24, "O": 63}, "density_g_per_cm3": 8.032, "youngs_modulus_gpa": 142.046, "mean_coordination": 5.765, "mean_bond_length_angstrom": 2.036, "formation_energy_ev_per_atom": -3.569, "static_dielectric_constant": 16.339, "refractive_index": 2.003, "tauc_gap_ev": 5.409, "bulk_modulus_gpa": 117.634, "shear_modulus_gpa": 54.686, "electronic_dielectric_constant": 3.907, "hse06_gap_between_levels_at_gamma_ev": 5.309, "failures": [], "structure_from_the_learned_potential": {"cubic_cell_side_angstrom": 10.501, "positions_angstrom": {"Al": [[2.975, 1.089, 9.484], [9.298, 2.264, 2.767], [6.128, 5.0, 7.31], [8.7, 2.425, 9.573], [3.278, 2.473, 1.639], [0.532, 1.167, 0.979], [0.666, 2.989, 8.986], [2.929, 7.636, 3.682], [2.359, 0.049, 3.18], [3.765, 3.976, 5.172]], "Hf": [[5.467, 1.601, 6.637], [6.268, 2.969, 3.108], [3.275, 8.516, 6.78], [0.875, 4.277, 3.145], [8.247, 5.06, 0.99], [8.395, 0.302, 7.485], [5.628, 6.059, 4.422], [0.048, 9.143, 5.605], [8.521, 9.72, 0.25], [4.266, 5.18, 1.581], [0.674, 9.089, 9.195], [2.839, 8.638, 0.849], [2.017, 1.164, 6.343], [5.435, 3.428, 9.711], [5.576, 7.517, 9.654], [6.471, 8.731, 5.935], [5.406, 10.087, 2.375], [10.256, 7.234, 2.258], [9.607, 2.619, 5.873], [1.069, 5.926, 6.034], [8.708, 5.601, 4.859], [8.254, 10.118, 3.503], [2.644, 5.893, 9.214], [8.473, 7.001, 8.177]], "O": [[6.282, 9.722, 4.159], [1.513, 10.188, 1.707], [6.631, 7.621, 7.646], [8.052, 3.301, 2.048], [6.408, 10.32, 7.197], [10.253, 0.555, 6.513], [7.757, 5.465, 6.857], [8.45, 6.351, 2.589], [1.261, 4.607, 8.781], [5.786, 2.08, 4.799], [7.263, 7.151, 4.862], [0.126, 6.115, 4.125], [7.388, 8.217, 9.94], [9.662, 2.619, 8.054], [8.833, 1.384, 4.235], [4.672, 4.259, 3.617], [3.673, 4.392, 10.169], [8.783, 5.879, 9.722], [9.864, 8.823, 3.658], [1.837, 7.386, 2.294], [9.98, 7.258, 6.495], [2.24, 1.848, 0.391], [2.543, 6.496, 7.305], [9.947, 8.336, 0.6], [1.815, 1.756, 8.303], [7.065, 4.604, 4.258], [10.452, 0.158, 10.065], [1.033, 2.532, 5.364], [1.569, 10.39, 4.72], [4.673, 7.821, 5.429], [3.669, 1.168, 2.754], [10.062, 4.642, 6.25], [2.532, 9.899, 9.738], [3.877, 6.8, 0.335], [5.583, 5.573, 8.9], [5.814, 3.312, 7.692], [6.55, 1.143, 2.353], [4.964, 3.077, 1.345], [9.247, 0.628, 1.796], [2.271, 4.846, 4.775], [3.571, 2.536, 6.127], [7.728, 1.908, 6.59], [9.29, 8.965, 8.377], [6.218, 5.418, 1.172], [0.564, 2.324, 2.473], [4.164, 8.143, 8.47], [3.817, 10.501, 6.559], [4.596, 1.656, 9.23], [2.609, 4.034, 2.127], [8.442, 9.494, 5.706], [10.21, 2.646, 10.487], [1.617, 7.475, 9.972], [10.481, 5.229, 1.62], [1.935, 7.779, 5.153], [4.814, 9.145, 0.658], [7.977, 0.794, 9.446], [7.429, 3.517, 10.032], [7.33, 9.293, 1.858], [1.42, 9.291, 7.274], [3.529, 9.181, 3.038], [4.869, 5.15, 6.036], [9.537, 3.746, 4.028], [4.284, 6.672, 3.06]]}}, "structure_relaxed_by_dft": {"cubic_cell_side_angstrom": 10.476, "positions_angstrom": {"Al": [[2.965, 1.08, 9.441], [9.289, 2.247, 2.771], [6.106, 5.021, 7.305], [8.683, 2.426, 9.553], [3.265, 2.464, 1.636], [0.538, 1.168, 0.968], [0.668, 3.008, 8.944], [2.916, 7.612, 3.681], [2.343, 0.047, 3.167], [3.779, 3.96, 5.164]], "Hf": [[5.453, 1.602, 6.647], [6.257, 2.979, 3.093], [3.242, 8.498, 6.748], [0.885, 4.261, 3.172], [8.272, 5.023, 1.004], [8.376, 0.299, 7.474], [5.617, 6.059, 4.391], [0.036, 9.115, 5.593], [8.499, 9.706, 0.257], [4.259, 5.168, 1.576], [0.662, 9.062, 9.191], [2.834, 8.613, 0.845], [2.009, 1.16, 6.322], [5.42, 3.415, 9.684], [5.561, 7.546, 9.619], [6.441, 8.707, 5.931], [5.385, 10.063, 2.375], [10.231, 7.234, 2.266], [9.58, 2.61, 5.847], [1.065, 5.887, 6.052], [8.683, 5.594, 4.841], [8.199, 10.106, 3.506], [2.688, 5.896, 9.168], [8.461, 6.978, 8.163]], "O": [[6.239, 9.682, 4.158], [1.504, 10.155, 1.694], [6.599, 7.594, 7.64], [8.049, 3.264, 2.035], [6.392, 10.288, 7.2], [10.229, 0.556, 6.488], [7.737, 5.466, 6.846], [8.429, 6.347, 2.593], [1.299, 4.61, 8.641], [5.741, 2.11, 4.796], [7.251, 7.144, 4.861], [0.133, 6.098, 4.128], [7.398, 8.183, 9.917], [9.638, 2.604, 8.029], [8.816, 1.38, 4.24], [4.655, 4.26, 3.599], [3.658, 4.367, 10.145], [8.787, 5.857, 9.704], [9.827, 8.8, 3.644], [1.829, 7.354, 2.291], [9.962, 7.235, 6.503], [2.243, 1.838, 0.379], [2.574, 6.492, 7.262], [9.945, 8.33, 0.589], [1.794, 1.752, 8.278], [7.049, 4.589, 4.252], [10.415, 0.18, 10.031], [1.037, 2.531, 5.318], [1.565, 10.355, 4.709], [4.648, 7.797, 5.403], [3.657, 1.164, 2.754], [10.018, 4.618, 6.231], [2.514, 9.871, 9.714], [3.892, 6.789, 0.328], [5.543, 5.571, 8.903], [5.805, 3.33, 7.675], [6.581, 1.118, 2.417], [4.951, 3.029, 1.331], [9.226, 0.62, 1.796], [2.279, 4.833, 4.776], [3.558, 2.54, 6.141], [7.695, 1.907, 6.581], [9.263, 8.957, 8.35], [6.222, 5.337, 1.261], [0.578, 2.299, 2.472], [4.12, 8.134, 8.45], [3.805, 0.001, 6.529], [4.585, 1.641, 9.143], [2.602, 4.019, 2.127], [8.407, 9.474, 5.693], [10.198, 2.675, 10.455], [1.625, 7.435, 9.933], [10.44, 5.21, 1.632], [1.906, 7.759, 5.14], [4.804, 9.14, 0.637], [7.947, 0.802, 9.44], [7.416, 3.521, 10.011], [7.299, 9.258, 1.856], [1.403, 9.273, 7.258], [3.515, 9.154, 3.015], [4.872, 5.145, 6.015], [9.514, 3.732, 4.002], [4.264, 6.666, 3.038]]}}, "run_times": ["melt and quench on the learned potential PET-MAD-S 1.6 (with VASP's single points, to correct its pressure), 6 runs (97 to 102 atoms): 4,516 to 12,273 s each on 4 vCPUs (AMD EPYC).", "r²SCAN+rVV10 relaxation in VASP, 6 runs (97 to 102 atoms): 303 to 548 s each on 16 vCPUs (AMD EPYC).", "r²SCAN response to a field in VASP, 4 runs (97 atoms): 1,054 to 1,281 s each on 16 vCPUs (AMD EPYC).", "r²SCAN+rVV10 force constants in VASP, 4 runs (97 atoms): 450 to 812 s each on 16 vCPUs (AMD EPYC, Intel Xeon).", "r²SCAN+rVV10 elastic constants in VASP, 5 runs (97 to 100 atoms): 840 to 1,615 s each on 16 vCPUs (AMD EPYC, Intel Xeon).", "HSE06 levels in VASP, 4 runs (97 atoms): 152 to 215 s each on 16 vCPUs (AMD EPYC, Intel Xeon).", "r²SCAN optical spectrum in VASP, 4 runs (97 atoms): 481 to 1,071 s each on 16 vCPUs (AMD EPYC, Intel Xeon).", "r²SCAN+rVV10 elastic constants in VASP, with no result: 1,094 s on 16 vCPUs (AMD EPYC)."]}